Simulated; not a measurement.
{"material": "amorphous SiO₂/largely crystalline HfO₂ with an oxide layer of 75% Nb and 25% Sn", "family": "dipole layers between amorphous silica and largely crystalline hafnia", "design": {"dopant": "Nb", "codopant": "Sn", "share": 25}, "added_cations_1e14_per_cm2": {"Nb": 5.44, "Sn": 1.81}, "method": "Learned potentials made this structure. NEP89 quenched the two films, and PET-MAD relaxed them, and then, with every mass set to 25 u, melted the middle of the stack at 5000 K, held it at 3200 K for 4.5 ps, cooled it to 1400 K in 9 ps and then to 100 K, and relaxed it. r²SCAN at 500 eV (PAW, Γ point, dipole correction) then relaxed it for up to 12 steps, towards 0.12 eV/Å. Atoms tagged 0 stayed where the potentials put them, and those tagged 2 moved as one body. The undoped stacks' and crystalline oxides' values were calculated beforehand in the DFT code, with the same PAW files. A threshold shift is the vacuum step of a blank, which is the same stack with a layer of HfO₂, less this stack's.", "check_against_measurements": "This method missed its check: for six elements, differences between mean shifts were 0.32 V off, where 0.25 was allowed and predicting no change gives 0.44. That supports a large change's direction, and not its size. The other quantities are unchecked. No measured shift was compared for Nb. No measured shift was compared for Sn.", "limits": "There is no silicon channel, gate metal or fixed charge, and the layer was put at the interface by hand. The potentials have no explicit long-range electrostatics. PET-MAD's energies favour large dipoles more than r²SCAN's do, so it probably exaggerates differences between layers. The slab's free faces can set its gap. The melt's height is fixed by an assumed volume for each oxide, which the added thickness mostly repeats.", "note": "This is one small glass. Its step scatters from glass to glass by 0.6 to 1.2 V, depending on the layer, so only the mean of many is a prediction. A state's shares are as the DFT code divides it among the atoms, and another division would give other shares.", "zero_of_the_shifts": "The blank only adds HfO₂ to HfO₂, which should shift nothing, yet its vacuum step lies 0.26 ± 0.05 V from that of the stack with no layer, for an unknown cause. So the zero of these shifts is unsure by about that much, and those from the blank were mostly more negative than the measured ones. This layer's mean shift is negative from the blank and positive from the stack with no layer, so the calculation doesn't show which way it moves a threshold.", "threshold_shift_of_all_cells_V": {"mean": -0.261, "standard_error": 0.077, "cells": 123, "mean_from_the_stack_with_no_layer": 0.012}, "r2SCAN": {"vacuum_step_hafnia_less_silica_eV": -1.782, "slab_gap_eV": 3.556, "highest_filled_state_shares": {"O": 0.96, "Si": 0.03, "Hf": 0.0, "Nb": 0.01, "Sn": 0.0}, "lowest_empty_state_shares": {"O": 0.3, "Si": 0.01, "Hf": 0.02, "Nb": 0.67, "Sn": 0.0}, "threshold_shift_V": -0.221, "largest_force_left_eV_per_angstrom": 0.686, "dopants": {"Nb": {"effective_coordination_number": 4.61, "oxygen_bond_angstrom": 1.913, "share_of_its_oxygens_on_Si": 0.25, "share_of_its_oxygens_on_Hf": 0.42}, "Sn": {"effective_coordination_number": 4.06, "oxygen_bond_angstrom": 1.948, "share_of_its_oxygens_on_Si": 0.43, "share_of_its_oxygens_on_Hf": 0.0}}, "Si_O_Si_bridges": 44, "oxygens_on_one_Si": 9, "O_O_bonds": 0}, "structure_from_the_learned_potentials": {"cell_angstrom": [10.5, 10.5, 31.0], "elements": "O O Si O Si Si Si O O O O Si O O O O O O O Si O Si O Si O Si Si O O Si O Si O O O O O Si O O Si O Si Si O O Si O O O O Si Si O O O Si O Si O O O O O O O O Si O Si Si O Hf O O Hf O Hf O O Hf O Hf O O O O O Hf Hf O O Hf O O O O Hf O O Hf O O O O O O O Hf Hf O O O O Hf O Hf O Hf Hf O O Hf Hf Hf O O Hf O O Hf O Hf O O O O Hf O Hf O O O O O O O O Nb O Sn Sn O O Nb O O O O Nb O O Nb Nb O O O O Nb O O", "tags": "011100011011011010010101011011011011110001000101111110110001100010011101221111111222212112211211212112111122122121222221122211212222211122112121111111111111111111111111111", "positions_angstrom": [[1.367, 3.552, 9.531], [3.282, 4.953, 10.926], [6.88, 4.825, 10.052], [4.344, 3.803, 12.986], [2.68, 0.043, 7.736], [1.785, 3.06, 8.034], [7.221, 2.867, 6.419], [5.213, 8.991, 13.448], [8.741, 8.842, 11.304], [1.906, 1.447, 7.967], [6.237, 10.24, 11.592], [4.018, 8.111, 12.805], [5.672, 4.278, 9.122], [9.814, 7.744, 17.319], [4.218, 6.515, 12.873], [3.459, 10.0, 9.082], [2.168, 2.234, 13.893], [0.466, 3.497, 7.109], [2.461, 7.602, 9.061], [0.834, 1.578, 14.624], [6.526, 1.433, 6.018], [0.359, 6.768, 16.539], [8.234, 2.994, 7.772], [7.727, 10.086, 10.993], [9.153, 5.465, 7.042], [4.472, 5.169, 12.039], [8.485, 1.251, 13.269], [6.089, 9.77, 7.252], [8.503, 0.87, 11.669], [5.742, 10.496, 13.111], [8.081, 5.749, 9.36], [10.323, 8.501, 11.18], [0.82, 4.328, 11.794], [5.876, 3.805, 6.632], [2.764, 8.509, 13.758], [0.007, 6.875, 11.008], [5.918, 5.467, 11.272], [2.09, 3.827, 10.925], [10.291, 7.312, 8.355], [7.688, 7.738, 7.83], [4.943, 3.433, 7.943], [10.029, 1.026, 13.79], [8.811, 6.591, 8.162], [9.366, 3.856, 6.889], [3.839, 0.305, 6.588], [3.756, 8.461, 11.233], [5.399, 0.698, 6.984], [2.772, 2.446, 11.452], [7.701, 3.765, 10.963], [9.335, 5.578, 12.982], [1.344, 6.39, 13.17], [10.42, 3.707, 16.895], [0.217, 5.764, 12.2], [5.242, 8.067, 9.042], [8.13, 2.752, 13.698], [0.237, 2.642, 15.694], [3.756, 8.474, 9.613], [8.5, 3.417, 5.5], [6.584, 8.789, 8.419], [4.578, 1.162, 13.074], [0.692, 7.696, 15.235], [1.533, 9.385, 7.439], [3.312, 3.668, 7.732], [7.314, 9.8, 9.468], [4.697, 0.013, 15.551], [0.505, 9.265, 9.832], [5.182, 1.82, 8.175], [1.276, 7.9, 13.74], [7.169, 0.371, 13.908], [3.491, 2.369, 12.916], [1.046, 8.33, 8.618], [0.454, 8.822, 12.66], [8.423, 9.642, 23.966], [4.925, 0.577, 25.493], [7.982, 9.9, 18.042], [1.349, 0.167, 20.062], [1.396, 9.376, 21.802], [4.822, 5.244, 19.872], [8.503, 9.409, 21.785], [4.848, 9.302, 21.865], [10.153, 2.697, 21.375], [10.17, 5.51, 23.684], [1.419, 4.39, 23.97], [3.173, 0.254, 23.681], [3.171, 5.501, 23.675], [8.363, 1.611, 21.592], [10.173, 0.259, 23.673], [3.095, 1.502, 19.69], [1.338, 5.459, 20.222], [6.673, 6.977, 25.066], [1.421, 0.576, 25.494], [10.217, 6.674, 19.865], [4.741, 0.107, 20.156], [1.418, 3.018, 25.444], [3.087, 6.559, 19.705], [8.902, 3.475, 17.549], [4.918, 3.019, 25.448], [8.562, 5.531, 20.326], [3.171, 2.975, 23.488], [4.388, 6.644, 15.609], [6.724, 2.844, 21.277], [8.42, 5.829, 25.5], [6.61, 8.557, 16.403], [1.455, 4.142, 21.839], [1.471, 6.846, 21.666], [1.664, 0.051, 18.001], [10.172, 8.232, 23.487], [6.672, 8.23, 23.483], [6.746, 8.148, 21.374], [10.173, 6.98, 25.072], [4.922, 5.828, 25.489], [7.557, 7.312, 19.445], [10.173, 2.983, 23.486], [8.351, 4.137, 21.86], [3.173, 6.974, 25.063], [3.172, 8.227, 23.479], [10.174, 1.726, 25.068], [6.674, 0.258, 23.676], [6.673, 1.724, 25.071], [3.151, 2.728, 21.386], [4.952, 0.002, 18.123], [8.423, 0.576, 25.494], [1.422, 9.641, 23.965], [3.172, 1.724, 25.072], [10.211, 8.082, 21.384], [4.928, 4.141, 21.701], [8.422, 8.271, 25.44], [3.232, 7.932, 21.336], [4.921, 8.269, 25.437], [8.424, 3.018, 25.442], [4.922, 4.386, 23.969], [6.673, 5.505, 23.678], [8.422, 4.393, 23.972], [4.992, 3.336, 18.66], [6.888, 4.486, 19.731], [5.167, 6.852, 21.143], [1.424, 8.27, 25.438], [4.924, 9.64, 23.965], [5.004, 1.63, 21.461], [8.487, 0.191, 20.017], [1.424, 5.828, 25.495], [7.098, 1.845, 19.45], [6.667, 2.979, 23.491], [8.41, 6.866, 21.782], [7.727, 6.362, 16.761], [1.428, 1.601, 21.6], [10.118, 4.219, 20.055], [6.586, 9.762, 20.176], [8.015, 7.99, 17.723], [1.613, 6.594, 17.541], [6.185, 5.877, 15.704], [7.783, 4.429, 12.818], [3.13, 9.381, 19.968], [10.376, 5.233, 16.264], [2.792, 10.44, 16.599], [6.54, 5.472, 13.852], [10.168, 9.412, 19.861], [1.139, 3.516, 17.966], [1.489, 0.211, 15.268], [7.026, 3.063, 17.815], [2.982, 4.118, 19.855], [3.277, 1.838, 16.717], [6.099, 10.366, 16.696], [3.139, 3.187, 17.958], [6.234, 4.088, 16.514], [10.169, 1.405, 19.779], [3.286, 8.625, 16.977], [3.336, 4.722, 17.036], [3.552, 6.786, 17.277], [6.99, 1.574, 16.713], [5.148, 6.388, 18.188]]}, "structure_after_r2SCAN": {"cell_angstrom": [10.5, 10.5, 31.0], "elements": "O O Si O Si Si Si O O O O Si O O O O O O O Si O Si O Si O Si Si O O Si O Si O O O O O Si O O Si O Si Si O O Si O O O O Si Si O O O Si O Si O O O O O O O O Si O Si Si O Hf O O Hf O Hf O O Hf O Hf O O O O O Hf Hf O O Hf O O O O Hf O O Hf O O O O O O O Hf Hf O O O O Hf O Hf O Hf Hf O O Hf Hf Hf O O Hf O O Hf O Hf O O O O Hf O Hf O O O O O O O O Nb O Sn Sn O O Nb O O O O Nb O O Nb Nb O O O O Nb O O", "tags": "011100011011011010010101011011011011110001000101111110110001100010011101221111111222212112211211212112111122122121222221122211212222211122112121111111111111111111111111111", "positions_angstrom": [[1.367, 3.552, 9.531], [3.306, 5.062, 10.858], [6.863, 4.872, 10.045], [4.497, 3.88, 12.844], [2.68, 0.043, 7.736], [1.785, 3.06, 8.034], [7.221, 2.867, 6.419], [5.372, 8.977, 13.4], [8.765, 8.795, 11.285], [1.906, 1.447, 7.967], [6.401, 10.338, 11.737], [4.148, 8.15, 12.77], [5.672, 4.278, 9.122], [10.409, 7.846, 17.486], [4.264, 6.551, 12.877], [3.459, 10.0, 9.082], [2.332, 2.376, 13.73], [0.466, 3.497, 7.109], [2.461, 7.602, 9.061], [1.086, 1.718, 14.559], [6.526, 1.433, 6.018], [0.881, 6.941, 16.565], [8.234, 2.994, 7.772], [7.791, 10.085, 11.004], [9.153, 5.465, 7.042], [4.52, 5.268, 11.951], [8.694, 1.277, 13.243], [6.089, 9.77, 7.252], [8.707, 0.808, 11.675], [5.822, 10.56, 13.277], [8.081, 5.749, 9.36], [10.357, 8.504, 11.184], [0.945, 4.366, 11.819], [5.876, 3.805, 6.632], [2.893, 8.637, 13.669], [0.097, 6.887, 11.025], [5.926, 5.64, 11.176], [2.164, 3.889, 10.871], [10.291, 7.312, 8.355], [7.688, 7.738, 7.83], [4.943, 3.433, 7.943], [10.235, 1.134, 13.826], [8.811, 6.591, 8.162], [9.366, 3.856, 6.889], [3.839, 0.305, 6.588], [3.818, 8.48, 11.215], [5.399, 0.698, 6.984], [2.928, 2.52, 11.301], [7.648, 3.807, 10.985], [9.469, 5.582, 13.015], [1.448, 6.472, 13.192], [11.045, 3.871, 16.887], [0.343, 5.8, 12.229], [5.242, 8.067, 9.042], [8.276, 2.773, 13.606], [0.612, 2.8, 15.664], [3.756, 8.474, 9.613], [8.5, 3.417, 5.5], [6.584, 8.789, 8.419], [4.696, 1.243, 12.924], [1.009, 7.879, 15.252], [1.533, 9.385, 7.439], [3.312, 3.668, 7.732], [7.314, 9.8, 9.468], [5.218, 0.278, 15.132], [0.505, 9.265, 9.832], [5.182, 1.82, 8.175], [1.42, 8.004, 13.697], [7.395, 0.421, 13.998], [3.655, 2.454, 12.758], [1.046, 8.33, 8.618], [0.505, 8.868, 12.652], [9.275, 10.132, 23.778], [5.777, 1.068, 25.305], [9.019, 10.284, 17.819], [2.201, 0.658, 19.946], [2.266, 9.864, 21.634], [5.672, 5.694, 19.624], [9.296, 9.889, 21.574], [5.753, 9.81, 21.658], [10.993, 3.199, 21.181], [11.023, 6.0, 23.497], [2.271, 4.881, 23.782], [4.025, 0.744, 23.494], [4.024, 5.991, 23.487], [9.194, 2.095, 21.376], [11.025, 0.749, 23.486], [3.911, 2.046, 19.464], [2.189, 5.975, 19.987], [7.525, 7.467, 24.879], [2.273, 1.066, 25.307], [11.03, 7.138, 19.791], [5.68, 0.645, 19.889], [2.271, 3.508, 25.256], [3.95, 7.098, 19.389], [9.626, 3.648, 17.697], [5.77, 3.51, 25.26], [9.384, 5.979, 20.144], [4.023, 3.466, 23.3], [4.992, 7.093, 15.506], [7.536, 3.286, 21.135], [9.272, 6.32, 25.313], [7.07, 9.059, 16.499], [2.307, 4.651, 21.636], [2.389, 7.357, 21.424], [2.378, 0.535, 17.882], [11.024, 8.723, 23.3], [7.524, 8.721, 23.296], [7.559, 8.583, 21.178], [11.025, 7.47, 24.884], [5.774, 6.318, 25.302], [8.242, 7.612, 19.249], [11.025, 3.473, 23.299], [9.215, 4.608, 21.673], [4.025, 7.465, 24.875], [4.024, 8.717, 23.291], [11.026, 2.216, 24.88], [7.526, 0.748, 23.488], [7.525, 2.214, 24.884], [3.983, 3.252, 21.192], [5.602, 0.538, 17.792], [9.276, 1.066, 25.306], [2.274, 10.131, 23.778], [4.025, 2.214, 24.884], [11.062, 8.552, 21.222], [5.754, 4.62, 21.504], [9.274, 8.762, 25.252], [4.115, 8.463, 21.131], [5.774, 8.759, 25.249], [9.276, 3.508, 25.254], [5.774, 4.877, 23.781], [7.525, 5.996, 23.49], [9.275, 4.883, 23.784], [5.785, 3.743, 18.405], [7.694, 4.844, 19.586], [5.956, 7.315, 20.928], [2.277, 8.76, 25.25], [5.776, 10.131, 23.778], [5.796, 2.097, 21.288], [9.332, 0.628, 19.831], [2.276, 6.319, 25.308], [7.684, 2.12, 19.353], [7.519, 3.469, 23.303], [9.218, 7.335, 21.588], [8.519, 7.164, 16.101], [2.281, 2.106, 21.434], [10.987, 4.703, 19.837], [7.417, 10.083, 19.828], [8.652, 8.463, 17.583], [2.228, 6.811, 17.492], [6.835, 6.403, 15.595], [7.896, 4.476, 12.81], [4.027, 9.943, 19.801], [10.951, 5.398, 16.301], [3.318, 10.79, 16.392], [6.684, 5.55, 13.83], [11.04, 9.882, 19.731], [1.904, 3.684, 17.785], [1.855, 0.414, 15.221], [7.704, 3.412, 17.705], [3.825, 4.632, 19.633], [3.93, 2.18, 16.447], [6.66, 10.839, 16.314], [3.869, 3.497, 17.756], [7.319, 4.68, 16.463], [10.998, 1.862, 19.64], [3.804, 9.004, 16.862], [4.041, 5.086, 16.9], [4.164, 7.154, 17.163], [7.643, 1.978, 16.514], [5.943, 6.718, 17.862]]}, "run_times": ["melt and quench of 2 cells with the learned potential PET-MAD, 64 runs (171 atoms): 3,361 to 6,929 s each on 4 vCPUs (AMD EPYC, Intel Xeon).", "r²SCAN relaxation, 128 runs (171 atoms): 155 to 892 s each on 16 vCPUs (AMD EPYC, Intel Xeon).", "HSE06 single point, 4 runs (171 atoms): 633 to 824 s each on 16 vCPUs (AMD EPYC, Intel Xeon)."]}